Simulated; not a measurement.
{"material": "amorphous HfSiO₄", "defect": "H in place of O", "method": "These results are calculated by density functional theory, in the hybrid HSE06 unless a key names another functional. The film is modelled by 6 periodic cells, with no surface, which were chosen from 8 for a low energy, a wide gap and few dangling bonds. First the learned potential PET-MAD-S 1.6 quenched them from the melt at about 70 K/ps, with springs to keep hot anions from pairing. r²SCAN then aged each by keeping whichever of over 100 local disturbances lowered it, and r²SCAN+rVV10 relaxed it to zero stress. Plain r²SCAN then relaxed its atoms once more. Each site is a random O atom of a cell. The film only relaxes about the defect, and isn't melted or annealed with it, so an impurity that was there during growth may be bonded otherwise. Our plane-wave PAW DFT code relaxed each charge at fixed volume and spin, first in r²SCAN (500 eV) from distorted starts and from the neighbouring charges' structures, and then in HSE06 (450 eV) from the best of those, at Γ. Spin–orbit coupling and zero-point motion are left out. Charged cells have Kumagai and Oba's correction, and vertical levels that of Gake et al., both in our own code, with the film's dielectric constants from perturbation theory in r²SCAN, at Γ in one to three of its cells.", "known_error": "In our tests, mostly on vacancies, H and main-group guests in oxides and nitrides, a site's thermodynamic level in HSE06 moved by 0.05 eV in VASP at the same structures (root mean square), by 0.2 in a cell four times as large, and by 0.2 with 60% more starts, which moved a mean of six sites by 0.1. Most hardly moved, and a few by 1 eV or more. Those starts moved HSE06's vertical levels by 0.4 eV, and formation energies in both HSE06 and r²SCAN by 0.2, apart from two sites in Si₃N₄. Where we compared them, HSE06's gaps of such cells lay from about 1.5 eV under measured ones (SiO₂ and AlN) to about 1 over (Nb₂O₅), so whether a level near an edge is in a real film's gap isn't settled.", "check_against_measurements": "In HSE06, eleven vertical levels in amorphous oxides were 0.9 eV from measured absorption, photoemission and detrapping energies (root mean square), which misses our bar of 0.6, though an absorption also has the attraction that these leave out. The error in a change was 1.2 eV, against 2.1 for predicting none. HSE06's thermodynamic levels in two silicate glasses failed against redox potentials in melts: under 80% of pairs were in order, and changes were worse than predicting none. A melt compensates each charge and these cells don't, and the errors follow the defect's charge, by about 1 eV for each unit.", "definitions": "A level is the Fermi level at which two relaxed charges are equal in energy, whatever barrier lies between them. A vertical level keeps the atoms of its first charge, and has no attraction between electron and hole. Each method's edges are its own highest filled and lowest empty levels of the same cell with nothing added. They can be tail states, and they and the film's own traps can lie on the miscoordinated atoms that a fast quench leaves. U is the level at which a charge gains an electron less that at which it loses one. It is given only at sites where every carrier is on or beside the defect, so its mean needn't be the difference of the mean levels. A carrier counts as spread if under about half of it lies in a sphere of 15 atoms' volume. So small a cell can't hold a shallow, hydrogen-like state. A state with no unpaired electron is spin-restricted. Each method has its own state of each charge, which is the lowest that it found, except that one with a spread carrier has to be 0.7 eV lower to count, and one with a carrier trapped elsewhere 0.5 eV. Charges that weren't tried can be lower, as the film itself can trap further carriers. A bond is any contact within 0.45 Å of the covalent radii's sum that no third atom bridges at over 80°. Formation energies have the Fermi level at the method's own valence edge, and exchange atoms with H₂ molecules and O₂ molecules. They leave out what the glass itself gained, where undoing the defect shows a gain. An atom's spin or share is that in its Voronoi cell.", "charges_tried": ["+1", "0", "−1"], "site": "3 of 6", "place_angstrom": [4.98, 6.28, 3.23], "bonds_of_the_O_that_was_there_in_r2scan": "Si at 1.61, Hf at 1.97 Å", "the_host_cells_atoms_by_number_of_bonds_in_r2scan": {"Hf": {"5": 3, "6": 9, "7": 6}, "O": {"2": 35, "3": 35, "4": 2}, "Si": {"4": 18}}, "structure_before_relaxing_made_from_the_r2scan_host": {"lattice_angstrom": [[11.518, -0.113, 0.34], [-0.113, 11.461, 0.199], [0.34, 0.199, 11.289]], "positions_angstrom": {"Hf1": [7.66, 9.2, 2.18], "Hf2": [6.88, 6.23, 3.73], "Hf3": [9.66, 10.24, 7.6], "Hf4": [7.88, 3.55, 4.8], "Hf5": [10.28, 5.76, 9.98], "Hf6": [1.87, 8.16, 2.47], "Hf7": [10.61, 1.58, 5.61], "Hf8": [9.3, 8.92, 10.45], "Hf9": [7.27, 6.75, 11.38], "Hf10": [7.3, 0.22, 5.04], "Hf11": [2.53, 3.62, 5.85], "Hf12": [1.2, 1.51, 1.29], "Hf13": [2.42, 6.29, 8.42], "Hf14": [11.29, 7.45, 7.28], "Hf15": [5.84, 5.38, 6.86], "Hf16": [1.48, 0.86, 7.5], "Hf17": [9.59, 0.59, 2.69], "Hf18": [4.98, 1.98, 6.75], "O19": [6.54, 9.59, 6.0], "O20": [5.34, 0.03, 6.17], "O21": [5.98, 5.49, 8.83], "O22": [7.21, 1.67, 10.68], "O23": [5.86, 9.75, 2.57], "O24": [10.62, 7.07, 11.47], "O25": [10.53, 7.1, 2.91], "O26": [0.44, 6.56, 8.76], "O27": [6.72, 6.99, 5.91], "O28": [11.37, 9.42, 6.47], "O29": [9.76, 3.47, 5.84], "O30": [6.53, 2.09, 5.36], "O31": [7.47, 4.14, 2.76], "O32": [2.27, 10.68, 8.38], "O33": [4.5, 3.94, 6.6], "O34": [4.78, 9.69, 8.24], "O35": [9.92, 5.5, 7.9], "O36": [4.1, 11.14, 3.84], "O37": [10.92, 6.75, 5.5], "O38": [9.6, 9.0, 1.24], "O39": [0.94, 3.48, 1.36], "O40": [8.79, 10.44, 9.35], "O41": [4.07, 6.64, 6.83], "O42": [8.59, 7.06, 9.86], "O43": [3.47, 5.2, 9.66], "O44": [3.64, 10.18, 10.57], "O45": [4.86, 0.98, 9.79], "O46": [3.94, 9.11, 5.83], "O47": [0.95, 9.36, 3.75], "O48": [2.9, 8.11, 9.14], "O49": [2.88, 7.24, 4.4], "O50": [5.47, 6.03, 11.29], "O51": [6.28, 4.71, 4.91], "O52": [9.72, 2.86, 8.24], "O53": [4.51, 0.02, 1.01], "O54": [0.67, 8.42, 0.95], "O55": [7.76, 8.18, 4.07], "O56": [0.88, 2.35, 5.79], "O57": [3.36, 9.27, 2.07], "O58": [7.47, 6.99, 1.95], "O59": [11.11, 0.34, 1.5], "O60": [1.78, 7.71, 6.72], "O61": [3.01, 4.6, 4.2], "O62": [3.63, 1.87, 4.95], "O63": [3.06, 2.02, 7.4], "O64": [8.87, 5.54, 4.36], "O65": [5.37, 3.51, 10.48], "O66": [1.83, 4.95, 7.04], "O67": [8.08, 4.77, 0.2], "O68": [8.18, 10.69, 3.71], "O69": [2.5, 6.3, 2.16], "O70": [0.56, 1.94, 8.87], "O71": [9.82, 1.42, 10.4], "O72": [8.67, 0.18, 6.36], "O73": [10.49, 8.63, 8.75], "O74": [10.81, 3.91, 10.33], "O75": [2.63, 1.03, 11.13], "O76": [8.84, 8.62, 6.59], "O77": [10.95, 2.26, 3.45], "O78": [10.83, 11.32, 4.65], "O79": [7.52, 8.84, 11.43], "O80": [8.19, 11.25, 1.25], "O81": [11.07, 0.33, 7.19], "O82": [8.67, 1.66, 4.22], "O83": [1.79, 11.28, 5.4], "O84": [9.98, 4.26, 1.9], "O85": [8.54, 2.22, 1.32], "O86": [6.26, 2.34, 8.23], "O87": [11.47, 4.84, 3.86], "O88": [7.74, 4.32, 6.9], "O89": [2.12, 1.01, 2.9], "Si90": [3.19, 7.68, 5.93], "Si91": [7.57, 8.34, 5.68], "Si92": [10.4, 6.05, 4.17], "Si93": [11.27, 3.71, 2.73], "Si94": [9.3, 4.13, 7.3], "Si95": [10.69, 7.78, 1.45], "Si96": [8.47, 3.89, 1.51], "Si97": [5.95, 2.17, 9.79], "Si98": [3.33, 9.64, 9.08], "Si99": [4.42, 10.41, 2.42], "Si100": [5.05, 9.92, 6.68], "Si101": [5.02, 5.05, 10.07], "Si102": [3.41, 5.94, 3.43], "Si103": [0.46, 10.37, 4.87], "Si104": [4.0, 0.22, 10.91], "Si105": [8.57, 1.3, 11.39], "Si106": [2.99, 0.63, 4.18], "Si107": [10.66, 2.5, 9.55], "H108": [4.98, 6.28, 3.23]}}, "gap_in_hse06_ev": 6.04, "gap_in_r2scan_ev": 4.88, "levels": [{"charges": "+1/0", "above_valence_edge_in_hse06_ev": 5.27, "below_conduction_edge_in_hse06_ev": 0.77, "above_valence_edge_in_r2scan_ev": 4.39, "notes_on_hse06": ["Here the spin changes on the atoms beside the H, and hardly on the H itself."]}, {"charges": "0/−1", "above_valence_edge_in_hse06_ev": 4.37, "below_conduction_edge_in_hse06_ev": 1.67, "above_valence_edge_in_r2scan_ev": 3.59, "notes_on_hse06": ["Here the spin changes on the atoms beside the H, and hardly on the H itself."]}, {"charges": "+1/−1", "above_valence_edge_in_hse06_ev": 4.82, "below_conduction_edge_in_hse06_ev": 1.22, "above_valence_edge_in_r2scan_ev": 3.99}], "vertical_levels": [{"from_charge": "0", "to_charge": "+1", "above_valence_edge_in_hse06_ev": 4.0, "below_conduction_edge_in_hse06_ev": 2.04}, {"from_charge": "−1", "to_charge": "0", "above_valence_edge_in_hse06_ev": 2.14, "below_conduction_edge_in_hse06_ev": 3.9}], "u_by_charge_in_hse06_ev": {"0": -0.9}, "states_in_hse06": [{"charge": "+1", "unpaired_electrons": 0, "lowest_of_the_charges_tried_at_fermi_levels": "below 4.82 eV", "formation_energy_in_hse06_ev": 0.83, "formation_energy_in_r2scan_ev": 1.81, "correction_included_in_hse06_ev": 0.13, "bonds_of_the_added_H": "Si at 1.49 Å", "unpaired_electrons_tried_in_either_method": [0], "starts": {"HSE06": 1, "r²SCAN": 9}, "largest_force_ev_per_angstrom": 0.021, "relaxed_positions_of_atoms_that_moved_over_0.15_angstrom": {"Hf2": [7.2, 6.23, 3.82], "O49": [3.12, 7.16, 4.34], "O58": [7.11, 7.04, 2.03], "O61": [2.81, 4.49, 4.17], "O69": [2.3, 6.28, 2.18], "Si102": [3.24, 5.78, 3.37], "H108": [4.67, 5.73, 2.95]}}, {"charge": "0", "unpaired_electrons": 1, "carriers": "on or beside the defect", "formation_energy_in_hse06_ev": 6.1, "formation_energy_in_r2scan_ev": 6.2, "bonds_of_the_added_H": "Si at 1.50, Hf at 2.32 Å", "atoms_with_most_spin": [{"atom": "Hf2", "spin": 0.54, "from_the_added_atom_angstrom": 2.3, "bonds": "O at 1.99, O at 2.00, O at 2.16, O at 2.17, H at 2.32, O at 2.38, O at 2.47 Å"}, {"atom": "H108", "spin": 0.1}], "other_minima": [{"uncorrected_energy_over_this_in_hse06_ev": -0.41, "unpaired_electrons": 1, "carriers": "some trapped elsewhere in the film"}], "unpaired_electrons_tried_in_either_method": [1], "starts": {"HSE06": 2, "r²SCAN": 14}, "largest_force_ev_per_angstrom": 0.043, "relaxed_positions_of_atoms_that_moved_over_0.15_angstrom": {"O27": [6.9, 6.96, 6.07], "O49": [3.08, 7.18, 4.35], "O58": [7.23, 7.03, 1.98], "Si102": [3.34, 5.8, 3.4], "H108": [4.79, 5.73, 3.0]}}, {"charge": "−1", "unpaired_electrons": 0, "carriers": "on or beside the defect", "lowest_of_the_charges_tried_at_fermi_levels": "above 4.82 eV", "formation_energy_in_hse06_ev": 10.46, "formation_energy_in_r2scan_ev": 9.79, "correction_included_in_hse06_ev": 0.2, "bonds_of_the_added_H": "Hf at 1.82 Å", "shortest_new_or_shortened_unbridged_contacts_between_the_films_cations": ["Hf2–Si102 at 2.92 Å"], "other_minima": [{"uncorrected_energy_over_this_in_hse06_ev": -0.3, "unpaired_electrons": 0, "carriers": "some trapped elsewhere in the film"}, {"uncorrected_energy_over_this_in_hse06_ev": 1.02, "unpaired_electrons": 2, "carriers": "some trapped elsewhere in the film"}], "unpaired_electrons_tried_in_either_method": [0, 2], "starts": {"HSE06": 3, "r²SCAN": 27}, "largest_force_ev_per_angstrom": 0.041, "relaxed_positions_of_atoms_that_moved_over_0.15_angstrom": {"Hf2": [6.55, 6.38, 3.83], "Hf6": [2.03, 8.07, 2.55], "O23": [5.93, 9.92, 2.51], "O25": [10.31, 7.07, 2.9], "O27": [6.84, 6.97, 6.09], "O31": [7.39, 3.93, 2.74], "O54": [0.7, 8.26, 1.11], "O58": [7.21, 6.99, 2.03], "O69": [2.76, 6.28, 2.14], "Si102": [3.71, 5.82, 3.4], "H108": [5.38, 7.74, 4.2]}}]}